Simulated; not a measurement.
{"material": "amorphous SiO₂/largely crystalline HfO₂ with an oxide layer of 75% B and 25% Ti", "family": "dipole layers between amorphous silica and largely crystalline hafnia", "design": {"dopant": "B", "codopant": "Ti", "share": 25}, "added_cations_1e14_per_cm2": {"B": 5.44, "Ti": 1.81}, "method": "Learned potentials made this structure. NEP89 quenched the two films, and PET-MAD relaxed them, and then, with every mass set to 25 u, melted the middle of the stack at 5000 K, held it at 3200 K for 4.5 ps, cooled it to 1400 K in 9 ps and then to 100 K, and relaxed it. r²SCAN at 500 eV (PAW, Γ point, dipole correction) then relaxed it for up to 12 steps, towards 0.12 eV/Å. Atoms tagged 0 stayed where the potentials put them, and those tagged 2 moved as one body. The undoped stacks' and crystalline oxides' values were calculated beforehand in the DFT code, with the same PAW files. A threshold shift is the vacuum step of a blank, which is the same stack with a layer of HfO₂, less this stack's.", "check_against_measurements": "This method missed its check: for six elements, differences between mean shifts were 0.32 V off, where 0.25 was allowed and predicting no change gives 0.44. That supports a large change's direction, and not its size. The other quantities are unchecked. No measured shift was compared for B. Measured with Ti alone, in other stacks: about +0.25 V for 1 nm of its oxide (Maeng et al., Applied Physics Letters 96, 082905, 2010).", "limits": "There is no silicon channel, gate metal or fixed charge, and the layer was put at the interface by hand. The potentials have no explicit long-range electrostatics. PET-MAD's energies favour large dipoles more than r²SCAN's do, so it probably exaggerates differences between layers. The slab's free faces can set its gap. The melt's height is fixed by an assumed volume for each oxide, which the added thickness mostly repeats.", "note": "This is one small glass. Its step scatters from glass to glass by 0.6 to 1.2 V, depending on the layer, so only the mean of many is a prediction. A state's shares are as the DFT code divides it among the atoms, and another division would give other shares.", "zero_of_the_shifts": "The blank only adds HfO₂ to HfO₂, which should shift nothing, yet its vacuum step lies 0.26 ± 0.05 V from that of the stack with no layer, for an unknown cause. So the zero of these shifts is unsure by about that much, and those from the blank were mostly more negative than the measured ones. This layer's mean shift is negative from the blank and positive from the stack with no layer, so the calculation doesn't show which way it moves a threshold.", "threshold_shift_of_all_cells_V": {"mean": -0.088, "standard_error": 0.072, "cells": 128, "mean_from_the_stack_with_no_layer": 0.177}, "r2SCAN": {"vacuum_step_hafnia_less_silica_eV": -1.216, "slab_gap_eV": 3.106, "highest_filled_state_shares": {"Si": 0.0, "O": 0.95, "Hf": 0.04, "B": 0.0, "Ti": 0.0}, "lowest_empty_state_shares": {"Si": 0.0, "O": 0.18, "Hf": 0.03, "B": 0.0, "Ti": 0.78}, "threshold_shift_V": -1.186, "largest_force_left_eV_per_angstrom": 0.09, "dopants": {"B": {"effective_coordination_number": 2.91, "oxygen_bond_angstrom": 1.368, "share_of_its_oxygens_on_Si": 0.29, "share_of_its_oxygens_on_Hf": 0.65}, "Ti": {"effective_coordination_number": 4.81, "oxygen_bond_angstrom": 1.919, "share_of_its_oxygens_on_Si": 0.1, "share_of_its_oxygens_on_Hf": 0.9}}, "Si_O_Si_bridges": 43, "oxygens_on_one_Si": 10, "O_O_bonds": 0}, "structure_from_the_learned_potentials": {"cell_angstrom": [10.5, 10.5, 29.0], "elements": "Si O O O O O Si Si Si O O Si O O O O Si O Si O O Si Si O O O Si O O Si O O Si Si O Si O Si O O Si Si Si O O O O O Si O O O O O O O O O Si O O O Si O Si O Si O O O Si O Hf Hf Hf O O O O O O O O O O O O Hf Hf Hf O O Hf Hf Hf O Hf Hf O Hf Hf O O O O O Hf O O O Hf Hf O Hf O O O Hf O Hf O O O O O O O O Hf O O O O O O Hf Hf Hf O Hf O O O O B Ti O O O O O B O O O O B Ti B O O O B B O", "tags": "111000101110100101011000000101000111100011001001010100101011011010010101222211222112211111121122212121211122111121112212211112222212212122211122111111111111111111111", "positions_angstrom": [[9.886, 6.398, 11.035], [9.191, 5.374, 9.965], [3.873, 0.117, 9.956], [1.648, 9.165, 5.755], [3.771, 7.743, 5.377], [7.476, 1.032, 6.018], [2.158, 2.158, 13.403], [8.667, 5.42, 8.431], [9.556, 4.0, 16.953], [0.68, 1.659, 13.839], [4.691, 4.996, 10.567], [5.131, 8.196, 6.164], [9.842, 9.254, 12.391], [7.151, 5.95, 8.311], [3.136, 3.356, 7.32], [5.408, 7.116, 11.845], [9.757, 3.975, 6.409], [8.668, 6.934, 11.956], [4.71, 3.02, 7.292], [2.608, 1.226, 12.11], [2.551, 3.864, 9.602], [0.182, 9.459, 6.371], [2.316, 7.725, 6.073], [6.136, 0.165, 8.04], [9.752, 8.157, 6.034], [8.655, 4.036, 7.597], [6.038, 0.501, 6.48], [1.902, 9.341, 11.355], [9.465, 2.635, 5.603], [1.678, 5.337, 12.981], [4.958, 1.707, 6.354], [1.26, 6.576, 5.654], [10.224, 6.617, 6.218], [3.124, 10.382, 11.402], [3.195, 1.935, 14.645], [4.154, 3.578, 10.006], [8.348, 8.045, 14.293], [5.891, 5.716, 7.322], [1.317, 1.88, 8.622], [0.708, 3.971, 7.126], [5.517, 0.059, 9.557], [4.115, 6.34, 11.235], [0.189, 0.71, 8.78], [9.818, 6.382, 7.79], [7.166, 9.1, 12.31], [0.458, 9.828, 7.947], [9.933, 0.17, 5.655], [6.172, 1.074, 10.652], [9.016, 1.282, 6.371], [2.042, 3.736, 13.021], [6.062, 6.858, 6.148], [10.452, 0.134, 10.265], [9.345, 1.273, 7.992], [4.539, 5.926, 8.214], [3.534, 7.356, 10.075], [2.402, 7.455, 7.683], [0.044, 7.774, 10.384], [9.585, 5.311, 5.48], [0.298, 9.242, 11.075], [3.006, 6.09, 12.361], [4.741, 8.423, 7.735], [4.935, 8.479, 14.455], [8.534, 8.336, 12.766], [5.104, 2.772, 8.836], [5.814, 8.648, 11.624], [5.697, 9.625, 5.658], [1.774, 3.389, 8.191], [0.486, 5.576, 11.879], [5.662, 4.224, 6.722], [2.536, 8.486, 16.261], [3.788, 7.325, 8.49], [5.898, 9.06, 10.074], [4.446, 4.491, 23.183], [7.946, 9.744, 23.201], [6.196, 1.827, 22.086], [7.946, 0.712, 21.809], [7.992, 1.573, 18.076], [9.535, 4.477, 19.765], [6.198, 8.449, 23.571], [4.447, 3.238, 21.598], [7.95, 8.493, 21.616], [5.062, 1.024, 16.183], [4.419, 9.504, 12.274], [6.194, 5.638, 23.616], [6.193, 0.392, 23.622], [8.001, 7.291, 18.21], [5.817, 1.94, 19.444], [1.228, 6.87, 16.232], [4.714, 8.56, 19.463], [6.416, 5.945, 18.274], [2.767, 8.484, 19.888], [4.446, 0.711, 21.801], [5.345, 2.36, 14.744], [0.826, 8.711, 19.481], [4.446, 9.745, 23.198], [0.946, 0.712, 21.802], [0.946, 4.492, 23.189], [7.947, 3.272, 19.431], [4.448, 8.49, 21.615], [4.469, 7.721, 16.319], [7.945, 4.491, 23.187], [9.301, 3.608, 15.41], [2.696, 0.395, 23.619], [4.808, 4.409, 17.545], [6.22, 4.456, 19.658], [2.565, 4.518, 19.444], [2.698, 7.081, 22.096], [9.693, 3.199, 23.562], [9.408, 9.671, 18.983], [4.644, 6.981, 18.277], [4.314, 3.43, 19.376], [0.75, 5.282, 19.284], [9.699, 8.451, 23.572], [6.268, 0.49, 17.782], [8.073, 4.396, 17.635], [6.537, 9.676, 19.389], [7.947, 5.966, 21.803], [9.695, 1.83, 22.09], [6.32, 7.236, 20.022], [9.698, 7.082, 22.097], [2.698, 5.64, 23.616], [2.965, 1.494, 17.711], [9.797, 7.386, 20.069], [10.257, 2.689, 17.659], [2.853, 1.834, 19.964], [2.697, 3.199, 23.554], [0.942, 3.239, 21.605], [9.697, 0.394, 23.623], [2.696, 1.828, 22.085], [7.946, 3.239, 21.601], [6.373, 6.831, 16.333], [9.696, 5.639, 23.617], [0.948, 5.964, 21.802], [3.47, 5.932, 16.187], [0.947, 8.49, 21.615], [2.971, 0.189, 16.076], [0.946, 9.746, 23.197], [6.197, 7.082, 22.095], [6.195, 3.197, 23.556], [8.109, 8.053, 16.208], [1.254, 7.062, 18.402], [7.383, 9.759, 16.725], [4.448, 5.964, 21.798], [2.696, 8.452, 23.569], [8.614, 2.396, 15.214], [9.806, 1.08, 18.454], [1.226, 0.306, 18.889], [3.099, 9.965, 14.148], [9.341, 1.228, 15.242], [4.483, 2.662, 11.28], [1.282, 6.01, 14.394], [4.137, 9.274, 13.744], [4.544, 9.506, 17.595], [0.214, 5.134, 17.21], [10.096, 7.863, 16.326], [9.52, 1.819, 20.018], [0.2, 1.128, 15.009], [8.072, 8.48, 19.599], [4.301, 4.811, 16.289], [1.004, 0.514, 15.917], [5.738, 1.651, 12.929], [7.28, 2.403, 15.141], [2.327, 1.203, 18.865], [5.505, 1.81, 11.622], [4.74, 4.19, 15.182]]}, "structure_after_r2SCAN": {"cell_angstrom": [10.5, 10.5, 29.0], "elements": "Si O O O O O Si Si Si O O Si O O O O Si O Si O O Si Si O O O Si O O Si O O Si Si O Si O Si O O Si Si Si O O O O O Si O O O O O O O O O Si O O O Si O Si O Si O O O Si O Hf Hf Hf O O O O O O O O O O O O Hf Hf Hf O O Hf Hf Hf O Hf Hf O Hf Hf O O O O O Hf O O O Hf Hf O Hf O O O Hf O Hf O O O O O O O O Hf O O O O O O Hf Hf Hf O Hf O O O O B Ti O O O O O B O O O O B Ti B O O O B B O", "tags": "111000101110100101011000000101000111100011001001010100101011011010010101222211222112211111121122212121211122111121112212211112222212212122211122111111111111111111111", "positions_angstrom": [[9.929, 6.382, 11.02], [9.239, 5.355, 9.947], [3.927, 0.085, 9.961], [1.648, 9.165, 5.755], [3.771, 7.743, 5.377], [7.476, 1.032, 6.018], [2.266, 2.148, 13.396], [8.667, 5.42, 8.431], [9.797, 3.954, 16.937], [0.793, 1.637, 13.826], [4.71, 4.991, 10.545], [5.131, 8.196, 6.164], [9.883, 9.227, 12.378], [7.151, 5.95, 8.311], [3.136, 3.356, 7.32], [5.45, 7.095, 11.832], [9.757, 3.975, 6.409], [8.679, 6.936, 11.88], [4.71, 3.02, 7.292], [2.699, 1.208, 12.106], [2.559, 3.855, 9.603], [0.182, 9.459, 6.371], [2.316, 7.725, 6.073], [6.136, 0.165, 8.04], [9.752, 8.157, 6.034], [8.655, 4.036, 7.597], [6.038, 0.501, 6.48], [1.942, 9.336, 11.356], [9.465, 2.635, 5.603], [1.732, 5.312, 12.971], [4.958, 1.707, 6.354], [1.26, 6.576, 5.654], [10.224, 6.617, 6.218], [3.181, 10.354, 11.409], [3.311, 1.92, 14.627], [4.164, 3.57, 10.01], [8.514, 7.912, 14.271], [5.891, 5.716, 7.322], [1.317, 1.88, 8.622], [0.708, 3.971, 7.126], [5.562, 0.045, 9.567], [4.15, 6.333, 11.224], [0.189, 0.71, 8.78], [9.818, 6.382, 7.79], [7.199, 9.068, 12.38], [0.458, 9.828, 7.947], [9.933, 0.17, 5.655], [6.224, 1.088, 10.62], [9.016, 1.282, 6.371], [2.111, 3.717, 12.985], [6.062, 6.858, 6.148], [10.479, 0.114, 10.261], [9.345, 1.273, 7.992], [4.539, 5.926, 8.214], [3.561, 7.361, 10.076], [2.402, 7.455, 7.683], [0.108, 7.753, 10.375], [9.585, 5.311, 5.48], [0.342, 9.223, 11.068], [3.038, 6.082, 12.34], [4.741, 8.423, 7.735], [5.029, 8.447, 14.435], [8.588, 8.297, 12.757], [5.104, 2.772, 8.836], [5.872, 8.624, 11.637], [5.697, 9.625, 5.658], [1.774, 3.389, 8.191], [0.507, 5.566, 11.904], [5.662, 4.224, 6.722], [2.742, 8.476, 16.271], [3.788, 7.325, 8.49], [5.984, 9.058, 10.093], [4.722, 4.213, 23.145], [8.222, 9.466, 23.163], [6.472, 1.549, 22.048], [8.222, 0.434, 21.771], [8.208, 1.446, 18.067], [9.837, 4.348, 19.78], [6.474, 8.171, 23.533], [4.723, 2.96, 21.56], [8.226, 8.215, 21.578], [5.225, 0.92, 16.104], [4.478, 9.478, 12.267], [6.47, 5.36, 23.578], [6.469, 0.114, 23.584], [8.242, 7.116, 18.166], [5.865, 1.662, 19.257], [1.465, 6.827, 16.236], [5.0, 8.483, 19.451], [6.606, 5.79, 18.26], [3.064, 8.794, 19.774], [4.722, 0.433, 21.763], [5.491, 2.322, 14.731], [1.126, 8.643, 19.465], [4.721, 9.467, 23.16], [1.222, 0.434, 21.764], [1.222, 4.214, 23.151], [8.304, 3.17, 19.403], [4.724, 8.212, 21.577], [4.687, 7.676, 16.329], [8.22, 4.213, 23.149], [9.495, 3.6, 15.392], [2.972, 0.117, 23.581], [4.982, 4.332, 17.514], [6.479, 4.214, 19.581], [2.792, 4.379, 19.441], [2.974, 6.803, 22.058], [9.968, 2.921, 23.524], [9.677, 9.519, 18.987], [4.848, 6.906, 18.295], [4.521, 3.203, 19.291], [1.021, 5.212, 19.269], [9.975, 8.173, 23.534], [6.471, 0.356, 17.696], [8.332, 4.338, 17.634], [6.838, 9.501, 19.322], [8.222, 5.688, 21.765], [9.971, 1.552, 22.052], [6.598, 7.034, 19.997], [9.973, 6.804, 22.059], [2.974, 5.362, 23.578], [3.163, 1.524, 17.677], [10.09, 7.174, 20.021], [10.419, 2.623, 17.659], [3.069, 1.64, 19.946], [2.973, 2.921, 23.516], [1.217, 2.961, 21.567], [9.973, 0.116, 23.585], [2.972, 1.55, 22.047], [8.221, 2.961, 21.563], [6.547, 6.743, 16.332], [9.972, 5.361, 23.579], [1.224, 5.686, 21.764], [3.645, 5.896, 16.197], [1.222, 8.212, 21.577], [3.089, 0.169, 16.062], [1.222, 9.468, 23.159], [6.473, 6.804, 22.057], [6.471, 2.919, 23.518], [8.332, 7.918, 16.193], [1.617, 6.997, 18.428], [7.646, 9.637, 16.643], [4.723, 5.686, 21.76], [2.972, 8.174, 23.531], [8.758, 2.414, 15.201], [10.004, 0.933, 18.383], [1.44, 0.224, 18.751], [3.177, 9.94, 14.139], [9.456, 1.228, 15.218], [4.531, 2.66, 11.277], [1.402, 5.967, 14.405], [4.217, 9.245, 13.748], [4.836, 9.407, 17.567], [0.469, 5.073, 17.204], [10.324, 7.796, 16.358], [9.796, 1.638, 19.977], [0.313, 1.108, 14.992], [8.356, 8.267, 19.57], [4.458, 4.76, 16.275], [1.115, 0.491, 15.902], [5.841, 1.658, 12.9], [7.421, 2.455, 15.133], [2.529, 1.113, 18.809], [5.57, 1.82, 11.6], [4.866, 4.149, 15.151]]}, "run_times": ["melt and quench of 2 cells with the learned potential PET-MAD, 64 runs (165 atoms): 2,406 to 5,073 s each on 4 vCPUs (AMD EPYC, Intel Xeon).", "r²SCAN relaxation, 128 runs (165 atoms): 118 to 1,093 s each on 16 vCPUs (AMD EPYC, Intel Xeon).", "HSE06 single point, 4 runs (165 atoms): 463 to 652 s each on 16 vCPUs (AMD EPYC, Intel Xeon)."]}